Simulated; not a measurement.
{"formula": "YScF6", "space_group": "Fm-3m", "property": "band gap under pressure", "method": {"name": "r²SCAN, from cells of slightly less and more volume with the shape and atoms relaxed, at 0 K", "program": "dft", "known_error": "In our tests of r²SCAN on nine mostly stiff crystals without moments, the gap's dE/d ln V was on average 1.0 eV from the measured one and its dE/dP 7 meV per GPa, though a soft crystal's error per GPa can be many times that."}, "notes": ["The remaining notes are on the crystal's structure and ground state.", "The gap of a halide in r²SCAN is typically 25 to 35% too narrow, by our tests."], "values": {"gap_slope_with_pressure_meV_per_GPa": 67.9, "gap_slope_with_log_volume_eV": -5.91, "least_direct_gap_slope_with_log_volume_eV": -5.91, "hydrostatic_bulk_modulus_GPa": 87.0}, "structure": {"cell": {"a": 8.383}, "sites": [["Y", "4a", 0, 0, 0], ["Sc", "4b", 0.5, 0.5, 0.5], ["F", "24e", 0.2594, 0, 0]], "relaxed_in": "r²SCAN", "starting_structure": "a calculated one from the Alexandria database"}, "ground_state": {"method": "r²SCAN", "program": "dft", "energy_above_hull_meV_per_atom": 53, "band_gap_eV": 7.58, "magnetic_order": "none"}, "notes_on_the_results": {"notes": ["With 2% less and more volume (steps of 0.02 in ln V), and the shape and atoms relaxed, the pressure changes by +1.82 and −1.66 GPa, which is a bulk modulus of 87.0 GPa.", "The r²SCAN gap changes by +118 meV when squeezed and by −119 meV when stretched, so dE/d ln V is −5.91 eV and dE/dP is 67.9 meV per GPa.", "The gap stays direct, so the least direct gap has nearly the same slope."]}, "run_times": {"this_property": ["r²SCAN relaxation in a fixed cell, 3 runs (8 atoms, 7×7×7 k-mesh): from 7 s (1 step) to 10 s (3 steps) on 4 vCPUs (AMD EPYC), summing to 24 s.", "r²SCAN single point with band energies, 3 runs (8 atoms, 4×4×4 k-mesh, bands at 22 k-points): 4 to 5 s each on 4 vCPUs (AMD EPYC), summing to 13 s.", "Together these used 2.5 vCPU-minutes."]}}